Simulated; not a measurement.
{"material": "amorphous Si₇₃Ca₁₉Y₈ oxide", "family": "silicate glasses and oxynitrides", "design": {"base": "Si", "second": "Ca", "second_percent": 19, "third": "Y", "third_percent": 8, "fourth": null, "fourth_percent": 0, "nitrogen": 0}, "nominal_atomic_percent": {"Ca": 6.86, "O": 63.9, "Si": 26.35, "Y": 2.89}, "method": "One cell of this glass, which learned potentials quenched from the melt and DFT then relaxed. One cell's values scatter about the glass's. Springs kept the hot anions from pairing. So fast a quench leaves more disorder than a real glass has, and the composition may really crystallise or unmix. VASP then calculated the cells in r²SCAN+rVV10 at one k-point, without spin. A cell counts as relaxed if no force is over 0.15 eV/Å. A learned potential proposes how the ions follow a strain or a field, and directions in which it slides are pinned. That can leave one cell's modulus a fifth too high. The moduli are Voigt's averages, an upper bound. Neighbours are counted within 1.32 times the cation's usual distance to its three nearest anions, and their means are over the cations. The mean bond length averages each kind of bond's median. The formation energy is from the elements' crystals and molecules, whose runs had their own cutoff and k-meshes, with no correction. The electrons' responses are plain r²SCAN's. The spectrum is of independent electrons on a finer mesh, with the empty bands raised by HSE06's shift. Tauc's line is fitted where α is 30,000 to 200,000 per cm, and no gap is given where it ends well below the cells' lowest transitions. The index is at 633 nm, from ε∞ in a finite field, with that spectrum's dispersion.", "check_against_measurements": {"summary": "Against measurements on dense films and bulk glasses of oxides and oxynitrides, this method's mean error, and its root-mean-square error in a change, were: density 1% low and 5% (45 cases); Young's modulus 18% low and 21% (29 cases); index 1% high and 3% (34 cases); dielectric constant κ 3% low and 37% (76 cases); Tauc gap 13% low and 23% (31 cases, and 1 with no value). Over amorphous materials of all sorts, they were 1% high and 2% for 50 bond lengths, and 1% high and 13% for 53 coordination numbers. No formation energy or thermal conductivity was compared.", "properties": {"density": {"bar": "met", "least_change_taken_as_resolved": "12%"}, "Young's modulus": {"bar": "missed, with an error in a change of 21% (23% among films), against a bar of 11% and 64% for predicting no change", "least_change_taken_as_resolved": "26%"}, "refractive index": {"bar": "missed, with an error in a change of 4.1% among films, against a bar of 3.5% and 19% for predicting no change", "least_change_taken_as_resolved": "7%"}, "dielectric constant κ": {"bar": "missed, with an error in a change of 37% (45% among films), against a bar of 15% and 90% for predicting no change", "least_change_taken_as_resolved": "57%"}, "Tauc gap": {"bar": "missed, with an error in a change of 23%, against a bar of 9% and 39% for predicting no change", "least_change_taken_as_resolved": "26%"}, "mean bond length": {"bar": "missed, with an error in a change of 2.7% among films, against a bar of 2% and 22% for predicting no change", "least_change_taken_as_resolved": "4%"}, "mean coordination number": {"bar": "missed, with an error in a change of 13% (15% among films), against a bar of 10% and 69% for predicting no change", "least_change_taken_as_resolved": "17%"}}}, "atoms_in_the_cell": {"Ca": 7, "O": 62, "Si": 26, "Y": 2}, "density_g_per_cm3": 2.68, "youngs_modulus_gpa": 57.351, "mean_coordination": 4.486, "mean_bond_length_angstrom": 1.871, "formation_energy_ev_per_atom": -3.109, "static_dielectric_constant": 6.284, "refractive_index": 1.57, "tauc_gap_ev": 6.756, "bulk_modulus_gpa": 40.808, "shear_modulus_gpa": 22.655, "electronic_dielectric_constant": 2.43, "hse06_gap_between_levels_at_gamma_ev": 5.947, "failures": [], "structure_from_the_learned_potential": {"cubic_cell_side_angstrom": 11.089, "positions_angstrom": {"Ca": [[1.396, 7.623, 5.036], [4.695, 2.505, 6.811], [2.427, 4.137, 4.913], [6.342, 7.866, 3.096], [7.49, 10.749, 2.411], [0.02, 6.546, 10.447], [8.093, 0.387, 9.417]], "O": [[2.349, 2.815, 3.009], [2.674, 7.186, 0.215], [5.128, 2.595, 10.545], [9.379, 4.778, 9.959], [1.851, 8.858, 6.852], [5.356, 3.065, 1.933], [5.948, 1.353, 3.687], [9.208, 4.126, 5.094], [5.932, 9.364, 7.3], [5.52, 9.917, 3.368], [8.92, 10.731, 7.396], [0.982, 0.912, 1.943], [7.124, 8.8, 1.138], [8.346, 8.461, 3.795], [7.154, 10.804, 5.513], [0.567, 4.068, 1.553], [7.477, 8.906, 9.557], [7.608, 6.493, 10.914], [7.101, 1.261, 0.682], [10.321, 10.345, 9.731], [9.459, 10.699, 1.071], [1.201, 0.893, 4.562], [0.192, 2.839, 5.965], [5.04, 9.481, 9.774], [7.323, 3.869, 0.364], [3.092, 2.844, 8.993], [3.516, 9.555, 0.787], [0.666, 0.497, 7.144], [4.647, 5.525, 10.334], [0.603, 7.772, 8.796], [7.12, 3.864, 3.597], [4.613, 7.26, 1.94], [9.585, 10.58, 4.728], [0.439, 3.463, 9.113], [9.456, 8.213, 11.018], [0.847, 5.488, 3.889], [3.098, 4.859, 1.393], [2.499, 9.416, 9.367], [2.51, 2.568, 0.364], [6.853, 4.799, 9.073], [2.095, 4.784, 7.504], [3.144, 6.228, 5.673], [0.106, 6.691, 1.68], [2.625, 2.27, 6.27], [9.497, 2.146, 10.122], [9.209, 2.392, 2.907], [3.552, 0.515, 10.233], [2.171, 8.163, 2.59], [0.513, 9.098, 0.767], [3.188, 7.065, 8.291], [5.85, 7.164, 8.622], [9.468, 4.984, 2.687], [10.963, 8.724, 3.419], [4.717, 3.476, 4.658], [4.659, 5.044, 7.67], [2.061, 5.079, 10.104], [6.116, 0.901, 7.733], [9.337, 3.417, 7.7], [3.421, 0.454, 3.265], [8.795, 1.739, 5.807], [4.673, 0.11, 5.64], [10.325, 8.336, 5.832]], "Si": [[7.787, 4.978, 10.4], [5.487, 5.65, 8.947], [9.692, 3.021, 6.156], [9.92, 3.366, 9.197], [0.618, 8.215, 2.107], [2.071, 8.26, 8.311], [9.678, 8.937, 4.485], [3.239, 5.694, 0.004], [3.613, 2.091, 10.362], [6.268, 2.621, 0.653], [5.961, 10.852, 6.617], [3.386, 8.08, 1.457], [2.155, 3.557, 1.584], [1.927, 3.975, 8.89], [3.298, 5.881, 7.191], [10.23, 9.685, 0.077], [1.962, 1.154, 3.175], [7.819, 8.116, 11.004], [8.735, 3.78, 3.563], [4.852, 0.126, 3.977], [3.628, 10.005, 10.334], [1.226, 1.516, 6.081], [11.059, 5.297, 2.591], [5.73, 2.991, 3.531], [6.041, 8.744, 8.772], [8.66, 0.143, 5.897]], "Y": [[10.195, 1.662, 1.197], [10.856, 9.708, 7.609]]}}, "structure_relaxed_by_dft": {"cubic_cell_side_angstrom": 11.055, "positions_angstrom": {"Ca": [[1.378, 7.588, 5.027], [4.689, 2.509, 6.814], [2.454, 4.14, 4.875], [6.328, 7.778, 3.095], [7.44, 10.67, 2.408], [0.018, 6.506, 10.389], [8.053, 0.392, 9.396]], "O": [[2.336, 2.792, 2.997], [2.662, 7.179, 0.216], [5.134, 2.611, 10.504], [9.361, 4.766, 9.959], [1.851, 8.84, 6.82], [5.317, 3.046, 1.932], [5.907, 1.321, 3.669], [9.185, 4.174, 5.066], [5.928, 9.324, 7.268], [5.475, 9.833, 3.375], [8.888, 10.735, 7.382], [0.96, 0.895, 1.925], [7.087, 8.757, 1.152], [8.292, 8.493, 3.798], [7.132, 10.805, 5.49], [0.561, 4.047, 1.523], [7.454, 8.871, 9.537], [7.562, 6.465, 10.892], [7.082, 1.244, 0.695], [10.274, 10.326, 9.704], [9.412, 10.652, 1.082], [1.183, 0.897, 4.56], [0.194, 2.863, 5.948], [4.993, 9.36, 9.73], [7.319, 3.857, 0.423], [3.096, 2.837, 8.949], [3.515, 9.543, 0.793], [0.668, 0.54, 7.154], [4.655, 5.527, 10.312], [0.592, 7.735, 8.748], [7.104, 3.826, 3.576], [4.597, 7.208, 1.925], [9.582, 10.576, 4.735], [0.442, 3.437, 9.092], [9.429, 8.178, 10.999], [0.848, 5.457, 3.862], [3.093, 4.839, 1.4], [2.449, 9.407, 9.345], [2.52, 2.539, 0.355], [6.839, 4.725, 9.072], [2.071, 4.792, 7.477], [3.148, 6.22, 5.649], [0.123, 6.671, 1.653], [2.629, 2.291, 6.241], [9.436, 2.14, 10.074], [9.231, 2.4, 2.917], [3.601, 0.508, 10.167], [2.171, 8.149, 2.597], [0.523, 9.087, 0.759], [3.197, 7.06, 8.271], [5.893, 7.096, 8.54], [9.428, 4.996, 2.652], [10.91, 8.691, 3.399], [4.714, 3.464, 4.662], [4.638, 5.005, 7.65], [2.076, 5.06, 10.076], [6.09, 0.893, 7.723], [9.308, 3.478, 7.672], [3.387, 0.422, 3.254], [8.758, 1.784, 5.79], [4.638, 0.081, 5.63], [10.285, 8.313, 5.825]], "Si": [[7.767, 4.949, 10.399], [5.49, 5.602, 8.919], [9.664, 3.067, 6.132], [9.887, 3.367, 9.169], [0.622, 8.197, 2.095], [2.062, 8.239, 8.284], [9.645, 8.932, 4.48], [3.245, 5.688, 0.019], [3.626, 2.083, 10.313], [6.253, 2.611, 0.664], [5.94, 10.814, 6.598], [3.383, 8.065, 1.459], [2.149, 3.533, 1.567], [1.924, 3.966, 8.86], [3.292, 5.871, 7.173], [10.196, 9.655, 0.079], [1.935, 1.138, 3.164], [7.792, 8.083, 10.983], [8.717, 3.787, 3.541], [4.813, 0.09, 3.967], [3.612, 9.964, 10.294], [1.225, 1.542, 6.07], [11.029, 5.278, 2.556], [5.709, 2.962, 3.524], [6.032, 8.677, 8.73], [8.637, 0.185, 5.881]], "Y": [[10.144, 1.65, 1.18], [10.832, 9.711, 7.593]]}}, "run_times": ["melt and quench on the learned potential PET-MAD-S 1.6 (with VASP's single points, to correct its pressure), 6 runs (97 to 102 atoms): 4,007 to 6,619 s each on 4 vCPUs (AMD EPYC, Intel Xeon).", "r²SCAN+rVV10 relaxation in VASP, 6 runs (97 to 102 atoms): 371 to 961 s each on 16 vCPUs (AMD EPYC, Intel Xeon).", "r²SCAN response to a field in VASP, 4 runs (97 to 102 atoms): 1,479 to 2,853 s each on 16 vCPUs (AMD EPYC).", "r²SCAN+rVV10 force constants in VASP, 4 runs (97 to 102 atoms): 430 to 932 s each on 16 vCPUs (AMD EPYC, Intel Xeon).", "r²SCAN+rVV10 elastic constants in VASP, 6 runs (97 to 102 atoms): 957 to 1,688 s each on 16 vCPUs (AMD EPYC).", "HSE06 levels in VASP, 4 runs (97 to 102 atoms): 148 to 294 s each on 16 vCPUs (AMD EPYC, Intel Xeon).", "r²SCAN optical spectrum in VASP, 4 runs (97 to 102 atoms): 398 to 845 s each on 16 vCPUs (AMD EPYC, Intel Xeon)."]}